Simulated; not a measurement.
{"formula": "Zr3Ni2Zn3", "space_group": "P-62m", "property": "optical response and colour of a metal", "method": {"name": "r²SCAN", "program": "dft", "known_error": "In our tests on 21 metals, its reflectance near 633 nm missed the measured one by 4 percentage points in the median, but by 19 to 28 in copper, TiN and AuAl₂, and in an earlier test by 38 in VN."}, "notes": ["The spectrum is that of independent particles, without local fields or spin–orbit coupling. The free electrons' damping isn't calculated, but taken as 0.1 eV. The transitions between bands are smeared by 0.1 eV, and their lifetimes, which would smooth peaks and dips, are left out.", "A reflectance is a flat surface's at normal incidence, and the colour is that of its mirror reflection in daylight. They and ε are means over polarisations. The film is free-standing and has that mean ε, and the sunlight is AM1.5G. The sphere is far smaller than the wavelength, and a value for a range is a mean over photon energy.", "The lowest plasmon is taken as the first energy at which ε₁ rises through zero with an ε₂ under 2, or under 5 if that zero is sharp. The strongest peak of energy loss can lie far higher. Over 8 eV ε₁ often grazes zero, so the plasmon can be many eV wide, and another zero could have counted. Its energy hasn't been tested against measurement."], "structure": {"cell": {"a": 6.741, "c": 3.395}, "sites": [["Zr", "3f", 0.4144, 0, 0], ["Ni", "2d", "1/3", "2/3", 0.5], ["Zn", "3g", 0.7675, 0, 0.5]], "relaxed_in": "r²SCAN", "starting_structure": "a guess, made by putting other elements into a known structure and scaling its cell"}, "values": {"unscreened_plasma_energy_of_free_electrons_eV": 3.88, "least_unscreened_plasma_energy_over_polarisations_eV": 3.04, "polarisation_of_plasmon_and_onset": "along c", "lowest_plasmon_eV": 14.95, "interband_onset_eV": null, "reflectance_percent": {"450 nm": 56, "550 nm": 55, "633 nm": 57, "650 nm": 57}, "permittivity_at_633_nm": {"ε1": -1.7, "ε2": 22}, "interband_ε2": {"0.5 eV": 67, "0.75 eV": 33, "1 eV": 28, "1.25 eV": 29, "1.5 eV": 36, "2 eV": 22, "3 eV": 13, "5 eV": 7.1}, "plasmonic_quality_−ε1/ε2_at_633_nm": 0.08, "colour_CIELAB": {"L*": 80, "a*": 1, "b*": 0, "C*": 1}, "sunlight_absorbed_by_an_opaque_piece_percent": 40, "daylight_through_a_10_nm_film_percent": 21, "width_of_hyperbolic_range_eV": 0.0, "absorption_of_a_small_sphere_in_water_um2_per_um3": {"400 to 700 nm": 15, "700 to 1350 nm": 4.5}, "mean_interband_ε2_from_800_to_2500_nm": 35}, "ground_state": {"method": "r²SCAN", "program": "dft", "energy_above_hull_meV_per_atom": 57, "magnetic_order": "none"}, "notes_on_the_results": {"notes": ["The free electrons' plasma energy is 3.88 eV (3.0 across c and 5.2 along c). The plasmon is given for light polarised along c, where the crystal conducts best. That polarisation's ε₁ first rises through zero at 1.23 eV, but with an ε₂ of 23 that is too damped to count as a plasmon. The lowest zero that is sharp, or has little loss, is the plasmon at 14.95 eV.", "Up to 8 eV, the mean ε₂ of the transitions between bands has a local peak of 36 at 1.5 eV. For light polarised along c, the ε₂ of the transitions between bands is already over 1 at 0.3 eV, the lowest energy that is looked at, so no onset is given. A clear window, in which it stays under 1 just above the plasmon, is looked for only where the plasmon lies under 5 eV.", "At 633 nm, by axis, ε is −3.2 + 22i across c and 1.3 + 22i along c. Depending on the polarisation, it reflects 58% across c and 54% along c, a contrast of 4 points.", "The absorption of a small sphere of it in water has no strong, clear peak between 0.5 and 5 eV, but rises to 75 μm² per μm³ by 5 eV. The sphere's plasmon needs ε₁ near −3.5 and a small ε₂.", "From 0.88 eV to 1.23 eV, ε₁ is negative for one polarisation and positive for another, and that is the widest of several such stretches. But to count as hyperbolic it has to be larger in size than ε₂ in both, and no such range is 0.05 eV wide. Within that stretch it comes nearest at 1.12 eV, where ε is 9.4 + 29i across c and −6.9 + 22i along c."]}, "run_times": {"this_property": ["r²SCAN single point with independent-particle optics (8 atoms, 637 k-points, 123 bands, k·p interpolation between the k-points): 92 s on 4 vCPUs (AMD EPYC)."]}}